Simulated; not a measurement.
{"formula": "CuTaTe2", "space_group": "P2_1/m", "property": "Bader charges", "method": {"name": "r²SCAN, with Bader's analysis of the density", "program": "our DFT code", "known_error": "In our tests on over 100 crystals, our DFT code's and VASP's mean charges of an element differed by 0.01 e in the median, and by about 0.3 e at most, in perchlorates, where our DFT code's match a calculation with all the electrons."}, "notes": ["A Bader charge is not an oxidation state: in a salt it's usually smaller, and in an alloy it also counts how the atoms share the space.", "Our own script averages the atoms' charges, and gives any maximum of the density on a bond between two like atoms of a non-metal or metalloid to those atoms.", "Electrons between the atoms, as in an electride, count as an atom's unless the density has a maximum there.", "The values leave out spin–orbit coupling."], "structure": {"cell": {"a": 6.725, "b": 3.843, "c": 7.313, "beta": 108.36}, "sites": [["Cu", "2e", 0.1038, 0.25, 0.0924], ["Ta", "2e", 0.3296, 0.25, 0.5059], ["Te", "2e", 0.5085, 0.25, 0.2111], ["Te", "2e", 0.9921, 0.25, 0.7056]], "relaxed_in": "r²SCAN", "starting_structure": "a calculated one from the Alexandria database"}, "values": {"mean_charges_e": {"Cu": 0.14, "Ta": 1.08, "Te": -0.61}, "mean_basin_volumes_Å3": {"Cu": 14.3, "Ta": 16.5, "Te": 29.4}}, "ground_state": {"method": "r²SCAN", "program": "our DFT code", "energy_above_hull_meV_per_atom": 54, "magnetic_order": "none"}, "run_times": {"this_property": ["Our DFT code, r²SCAN single point with Bader charges (8 atoms, 490 k-points): 15 s on 16 vCPUs (AMD EPYC)."]}}